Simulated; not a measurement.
{"formula": "YZnPO", "space_group": "R-3m", "property": "Seebeck coefficient against doping and temperature", "of": {"carriers": "electrons"}, "method": {"name": "Boltzmann equation at a constant relaxation time, on r²SCAN's bands with spin–orbit coupling", "program": "The DFT code and BoltzTraP2 26.3.1", "known_error": "In our only tests with gaps over 1 eV in r²SCAN, on three oxides and TiCoSb, whose gaps reach 2.2 eV, it fell short of all 14 measured coefficients, typically by a third. Our checks add no k-points between the lines that a note describes, so a value can occasionally be off by several times what they show, above all where many bands cross near an edge, as in a supercell."}, "notes": ["Each mass is that of one parabolic band with as many electrons and the same conductivity or Seebeck coefficient.", "The values without an axis are for grains of all orientations side by side.", "While one sign of carrier conducts, the coefficient depends on how the relaxation time changes with energy, and not on its length. The second set of values has scattering in proportion to the density of states, which in doped crystals missed measurements by more, nearly always falling short, and sometimes had the wrong sign.", "The highest power factor is sought among the dopings of 10¹⁷ to 10²¹ per cm³ that give the coefficient the carriers' own sign, and leave the Fermi level within 0.5 eV of the gap.", "Doping only moves the Fermi level in the static crystal's bands, which is crude at 10²¹ per cm³. Phonon drag and polarons are left out, and whether the crystal can be so doped or so heated isn't calculated.", "The remaining notes are on the crystal's structure and ground state.", "The gap in r²SCAN is typically 20 to 30% too narrow, by our tests."], "caution": "The crystal's structure or ground state is in some doubt; see the notes after the results.", "structure": {"cell": {"a": 3.875, "c": 30.299}, "sites": [["Y", "6c", 0, 0, 0.1203], ["Zn", "6c", 0, 0, 0.3037], ["P", "6c", 0, 0, 0.3877], ["O", "6c", 0, 0, 0.1945]], "relaxed_in": "r²SCAN", "starting_structure": "a calculated one from the Materials Project"}, "values": {"net_doping_per_cm3": [1e+18, 1e+19, 1e+20, 1e+21], "seebeck_coefficient_microvolt_per_K": {"300 K": [-621, -423, -230, -73], "600 K": [-703, -505, -308, -125], "900 K": [-745, -547, -350, -158]}, "seebeck_coefficient_with_scattering_by_density_of_states_microvolt_per_K": {"300 K": [-589, -392, -201, -52], "600 K": [-667, -469, -273, -92], "900 K": [-706, -510, -312, -122]}, "seebeck_coefficient_by_axis_microvolt_per_K": {"a": {"300 K": [-623, -425, -231, -74], "600 K": [-704, -506, -309, -125], "900 K": [-746, -548, -350, -158]}, "c": {"300 K": [-615, -417, -224, -71], "600 K": [-699, -501, -304, -124], "900 K": [-743, -545, -348, -157]}}, "conductivity_over_relaxation_time_1e18_per_ohm_m_s": {"300 K": [0.032, 0.32, 3.2, 33], "600 K": [0.032, 0.32, 3.2, 32], "900 K": [0.031, 0.31, 3.1, 30]}, "conductivity_over_relaxation_time_by_axis_1e18_per_ohm_m_s": {"a": {"300 K": [0.038, 0.38, 3.8, 39], "600 K": [0.038, 0.38, 3.8, 38], "900 K": [0.037, 0.37, 3.6, 35]}, "c": {"300 K": [0.021, 0.21, 2.1, 20], "600 K": [0.02, 0.2, 2.0, 20], "900 K": [0.019, 0.19, 1.9, 18]}}, "undoped_seebeck_coefficient_microvolt_per_K": {"900 K": 155}, "undoped_seebeck_coefficient_with_scattering_by_density_of_states_microvolt_per_K": {"900 K": 640}, "undoped_seebeck_coefficient_by_axis_microvolt_per_K": {"a": {"900 K": 264}, "c": {"900 K": -881}}, "undoped_conductivity_over_relaxation_time_1e18_per_ohm_m_s": {"900 K": 0.0011}, "undoped_conductivity_over_relaxation_time_by_axis_1e18_per_ohm_m_s": {"a": {"900 K": 0.0015}, "c": {"900 K": 0.00031}}, "undoped_carriers_of_each_sign_per_cm3": {"900 K": 1.4e+16}, "fermi_level_above_the_conduction_band_bottom_eV": {"300 K": [-0.12, -0.06, 0.0, 0.13], "600 K": [-0.3, -0.18, -0.05, 0.12], "900 K": [-0.49, -0.31, -0.13, 0.09]}, "conductivity_mass_in_electron_masses": {"300 K": [0.88, 0.88, 0.88, 0.86], "600 K": [0.88, 0.88, 0.88, 0.89], "900 K": [0.91, 0.91, 0.92, 0.95]}, "seebeck_mass_in_electron_masses": {"300 K": [2.7, 2.7, 2.7, 2.5], "600 K": [2.5, 2.5, 2.5, 2.4], "900 K": [2.4, 2.4, 2.3, 2.2]}, "highest_power_factor_over_relaxation_time_1e10_W_per_m_K2_s": {"300 K": 20, "600 K": 51, "900 K": 74}, "doping_at_that_power_factor_per_cm3": {"300 K": 4e+20, "600 K": 7e+20, "900 K": 9e+20}, "seebeck_coefficient_at_that_power_factor_microvolt_per_K": {"300 K": -132, "600 K": -153, "900 K": -167}, "gap_of_these_bands_eV": 1.55}, "ground_state": {"method": "r²SCAN", "program": "dft", "energy_above_hull_meV_per_atom": 0, "magnetic_order": "none"}, "notes_on_the_results": {"notes": ["The bands have a gap of 1.55 eV, against a gap of 1.56 eV without spin–orbit coupling.", "Within 0.3 eV of their bottom, the conduction bands have minima at a point near k = (0.31, 0.31, 0) (6 valleys), at Γ (one valley, 0.03 eV higher) and at the zone-boundary point k = (0, 0.5, 1) (3 valleys, 0.07 eV higher). Here k is in the reciprocal axes of the conventional cell. Valleys with a barrier of under 15 meV between them count as one. Where two bands cross, the interpolation can make the crossing look like a valley.", "The sums count the calculated bands' states within 1.2 eV of the band edges, with BoltzTraP2's limit on the Fermi function's argument (fd._FD_XMAX) set to 60. For the second set, our script finds the mean squared velocity at each energy in bins of 0.005 meV, on up to eight randomly shifted k-meshes.", "BoltzTraP2 interpolated the bands from 572 k-points that symmetry leaves distinct, and misses further points near the edges by about 1 meV. The crystal's lattice planes lie up to 10.1 Å apart, so each k-point near a band edge was put on a line of 12 across the zone, at right angles to those planes. As a check, the sums were repeated with lines of half as many, and with a Fourier series that is smoother from one line to the next, each time with other random shifts. That changes the given tables of Seebeck coefficients and conductivities by 1% or less, with a coefficient's size taken as at least 86 μV/K and at most 500.", "The undoped values hang on the gap, and the coefficient above all on the assumption that electrons and holes have the same relaxation time. At 900 K they hold only for a perfect crystal, since a real one's defects can outnumber so few carriers. At 300 and 600 K so few carriers cross the gap that they aren't given.", "The remaining notes are on the crystal's structure and ground state.", "Learned potentials relaxed some other structures of this formula and put them higher, and DFT didn't calculate them, so one may still be lower."]}, "run_times": {"this_property": ["r²SCAN+SOC single point with band energies, 3 runs (8 atoms, 100 k-points): from 10 s (bands at 49 k-points) to 18 s (bands at 163 k-points) on 16 vCPUs (AMD EPYC), summing to 38 s.", "r²SCAN+SOC single point with band energies, 2 runs (8 atoms, 100 k-points): 1.8 min (bands at 162 k-points) and 1.8 min (bands at 163 k-points) on 4 vCPUs (Intel Xeon).", "BoltzTraP2, band interpolation and Boltzmann transport, 3 runs (8 atoms, 8 bands): from 17 s (361 irreducible k-points) to 20 s (572 irreducible k-points) on 4 vCPUs (AMD EPYC), summing to 55 s.", "BoltzTraP2, band interpolation and search for valleys (8 atoms, 8 bands, 253 irreducible k-points): 3 s on 4 vCPUs (AMD EPYC).", "Together these used 28 vCPU-minutes."]}}